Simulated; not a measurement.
{"material": "amorphous Al₅₁La₃₆Zn₁₃ oxide", "family": "silicate glasses and oxynitrides", "design": {"base": "Al", "second": "La", "second_percent": 36, "third": "Zn", "third_percent": 13, "fourth": null, "fourth_percent": 0, "nitrogen": 0}, "nominal_atomic_percent": {"Al": 20.94, "La": 14.78, "O": 58.93, "Zn": 5.34}, "method": "One cell of this glass, which learned potentials quenched from the melt and DFT then relaxed. One cell's values scatter about the glass's. Springs kept the hot anions from pairing. So fast a quench leaves more disorder than a real glass has, and the composition may really crystallise or unmix. VASP then calculated the cells in r²SCAN+rVV10 at one k-point, without spin. A cell counts as relaxed if no force is over 0.15 eV/Å. A learned potential proposes how the ions follow a strain or a field, and directions in which it slides are pinned. That can leave one cell's modulus a fifth too high. The moduli are Voigt's averages, an upper bound. Neighbours are counted within 1.32 times the cation's usual distance to its three nearest anions, and their means are over the cations. The mean bond length averages each kind of bond's median. The formation energy is from the elements' crystals and molecules, whose runs had their own cutoff and k-meshes, with no correction. The electrons' responses are plain r²SCAN's. The spectrum is of independent electrons on a finer mesh, with the empty bands raised by HSE06's shift. Tauc's line is fitted where α is 30,000 to 200,000 per cm, and no gap is given where it ends well below the cells' lowest transitions. The index is at 633 nm, from ε∞ in a finite field, with that spectrum's dispersion.", "check_against_measurements": {"summary": "Against measurements on dense films and bulk glasses of oxides and oxynitrides, this method's mean error, and its root-mean-square error in a change, were: density 1% low and 5% (45 cases); Young's modulus 18% low and 21% (29 cases); index 1% high and 3% (34 cases); dielectric constant κ 3% low and 37% (76 cases); Tauc gap 13% low and 23% (31 cases, and 1 with no value). Over amorphous materials of all sorts, they were 1% high and 2% for 50 bond lengths, and 1% high and 13% for 53 coordination numbers. No formation energy or thermal conductivity was compared.", "properties": {"density": {"bar": "met", "least_change_taken_as_resolved": "12%"}, "Young's modulus": {"bar": "missed, with an error in a change of 21% (23% among films), against a bar of 11% and 64% for predicting no change", "least_change_taken_as_resolved": "26%"}, "refractive index": {"bar": "missed, with an error in a change of 4.1% among films, against a bar of 3.5% and 19% for predicting no change", "least_change_taken_as_resolved": "7%"}, "dielectric constant κ": {"bar": "missed, with an error in a change of 37% (45% among films), against a bar of 15% and 90% for predicting no change", "least_change_taken_as_resolved": "45%"}, "Tauc gap": {"bar": "missed, with an error in a change of 23%, against a bar of 9% and 39% for predicting no change", "least_change_taken_as_resolved": "26%"}, "mean bond length": {"bar": "missed, with an error in a change of 2.7% among films, against a bar of 2% and 22% for predicting no change", "least_change_taken_as_resolved": "4%"}, "mean coordination number": {"bar": "missed, with an error in a change of 13% (15% among films), against a bar of 10% and 69% for predicting no change", "least_change_taken_as_resolved": "17%"}}}, "known_limit": "In the comparison with measurements, five of nine films with much La or Zr had a calculated κ of 1.6 to 1.8 times the measured one, though two of LaLuO₃ had a third too little. So a rise in κ that comes from adding either may not be real.", "atoms_in_the_cell": {"Al": 21, "La": 15, "O": 60, "Zn": 6}, "density_g_per_cm3": 4.656, "youngs_modulus_gpa": 76.605, "mean_coordination": 4.881, "mean_bond_length_angstrom": 2.135, "formation_energy_ev_per_atom": -3.216, "static_dielectric_constant": 15.351, "refractive_index": 1.848, "tauc_gap_ev": 5.329, "bulk_modulus_gpa": 70.075, "shear_modulus_gpa": 29.066, "electronic_dielectric_constant": 3.337, "hse06_gap_between_levels_at_gamma_ev": 4.745, "failures": [], "structure_from_the_learned_potential": {"cubic_cell_side_angstrom": 11.268, "positions_angstrom": {"Al": [[0.835, 10.12, 7.614], [7.886, 4.471, 6.567], [6.912, 3.282, 9.329], [4.081, 4.414, 2.271], [1.768, 4.837, 0.386], [0.885, 5.167, 8.708], [4.473, 3.723, 10.613], [0.622, 9.161, 3.898], [4.596, 2.394, 5.828], [9.927, 3.148, 8.66], [9.798, 9.157, 5.99], [4.054, 1.243, 3.036], [2.494, 1.727, 0.523], [5.631, 6.999, 3.467], [8.044, 7.803, 1.438], [9.58, 6.639, 7.759], [7.312, 7.699, 6.161], [3.669, 4.837, 7.569], [5.085, 0.663, 10.168], [3.907, 11.168, 7.458], [11.224, 7.248, 1.408]], "La": [[7.048, 2.989, 3.226], [10.787, 2.253, 2.551], [0.86, 10.34, 0.893], [2.763, 7.975, 9.788], [3.766, 8.114, 5.913], [4.705, 9.502, 1.488], [9.315, 4.98, 0.033], [9.524, 8.915, 9.832], [1.84, 3.954, 5.008], [9.94, 1.438, 5.898], [2.144, 2.04, 8.642], [6.3, 6.574, 9.119], [9.551, 5.679, 3.963], [6.6, 10.923, 5.058], [8.115, 0.225, 0.876]], "O": [[5.326, 0.027, 3.057], [1.834, 5.752, 10.075], [4.037, 6.529, 7.885], [6.669, 8.012, 2.487], [11.229, 10.486, 2.991], [11.262, 8.238, 11.261], [6.021, 7.114, 5.147], [10.878, 1.722, 8.286], [4.011, 2.01, 10.85], [9.737, 8.358, 7.536], [10.854, 10.509, 6.37], [4.127, 4.077, 6.037], [7.519, 6.58, 0.275], [1.901, 4.302, 7.55], [8.595, 3.119, 9.799], [6.158, 4.18, 10.69], [8.418, 6.237, 6.475], [11.222, 6.126, 7.589], [6.692, 8.17, 7.695], [2.629, 4.92, 3.011], [5.872, 11.115, 0.203], [8.89, 6.426, 9.314], [0.343, 5.586, 1.079], [4.156, 10.864, 9.15], [3.98, 3.899, 9.001], [10.35, 0.922, 0.634], [3.404, 1.676, 4.64], [8.068, 0.36, 6.701], [2.135, 6.435, 5.296], [3.654, 4.74, 0.553], [4.848, 7.431, 10.854], [2.082, 9.649, 4.742], [9.321, 3.58, 7.07], [1.564, 0.903, 10.569], [5.518, 5.44, 2.569], [1.772, 8.594, 7.548], [4.742, 10.224, 6.279], [2.106, 0.047, 7.229], [8.457, 9.32, 0.722], [0.646, 1.713, 4.718], [10.848, 8.13, 4.977], [7.798, 4.346, 4.836], [9.548, 7.045, 1.989], [2.808, 9.253, 0.361], [0.182, 10.183, 9.247], [8.19, 8.976, 5.317], [6.321, 1.624, 9.309], [8.985, 3.982, 2.12], [4.086, 7.81, 3.348], [10.998, 4.153, 4.145], [8.747, 11.131, 9.887], [1.554, 3.156, 0.832], [4.668, 2.803, 2.454], [6.132, 1.989, 5.139], [11.022, 4.163, 9.551], [8.726, 1.331, 3.417], [6.776, 4.34, 7.913], [4.158, 1.62, 7.317], [1.006, 7.927, 2.635], [2.782, 0.703, 1.908]], "Zn": [[1.898, 0.272, 5.035], [2.411, 6.809, 3.372], [10.721, 0.657, 9.945], [5.694, 6.153, 0.732], [0.835, 7.344, 6.349], [7.697, 0.505, 8.485]]}}, "structure_relaxed_by_dft": {"cubic_cell_side_angstrom": 11.259, "positions_angstrom": {"Al": [[0.831, 10.125, 7.615], [7.867, 4.492, 6.562], [6.899, 3.274, 9.314], [4.087, 4.39, 2.276], [1.768, 4.831, 0.375], [0.893, 5.16, 8.703], [4.469, 3.712, 10.616], [0.635, 9.151, 3.887], [4.594, 2.398, 5.819], [9.923, 3.162, 8.651], [9.8, 9.159, 5.979], [4.054, 1.233, 3.026], [2.49, 1.713, 0.521], [5.637, 6.973, 3.496], [8.04, 7.807, 1.446], [9.583, 6.639, 7.76], [7.315, 7.721, 6.185], [3.676, 4.829, 7.57], [5.062, 0.644, 10.144], [3.901, 11.153, 7.428], [11.212, 7.235, 1.399]], "La": [[7.06, 3.019, 3.233], [10.777, 2.236, 2.551], [0.836, 10.322, 0.879], [2.762, 7.977, 9.784], [3.744, 8.101, 5.895], [4.709, 9.451, 1.485], [9.302, 4.986, 0.035], [9.483, 8.926, 9.816], [1.831, 3.937, 5.022], [9.922, 1.464, 5.899], [2.16, 2.027, 8.651], [6.292, 6.579, 9.119], [9.562, 5.712, 3.989], [6.614, 10.931, 5.014], [8.071, 0.252, 0.848]], "O": [[5.309, 11.255, 3.042], [1.846, 5.751, 10.064], [4.042, 6.528, 7.876], [6.673, 7.982, 2.512], [11.257, 10.497, 2.995], [11.231, 8.221, 11.238], [6.012, 7.135, 5.182], [10.875, 1.738, 8.262], [4.003, 1.994, 10.838], [9.771, 8.354, 7.524], [10.859, 10.51, 6.352], [4.134, 4.082, 6.033], [7.511, 6.596, 0.274], [1.907, 4.289, 7.543], [8.585, 3.119, 9.783], [6.156, 4.167, 10.684], [8.411, 6.251, 6.48], [11.217, 6.108, 7.58], [6.776, 8.196, 7.754], [2.634, 4.878, 3.025], [5.847, 11.061, 0.175], [8.893, 6.426, 9.315], [0.348, 5.576, 1.078], [4.128, 10.843, 9.124], [3.967, 3.888, 9.006], [10.328, 0.92, 0.626], [3.406, 1.687, 4.624], [8.071, 0.36, 6.683], [2.111, 6.425, 5.289], [3.658, 4.736, 0.563], [4.841, 7.423, 10.855], [2.094, 9.632, 4.734], [9.3, 3.6, 7.069], [1.556, 0.883, 10.566], [5.522, 5.416, 2.589], [1.777, 8.602, 7.548], [4.756, 10.21, 6.259], [2.099, 0.058, 7.21], [8.451, 9.333, 0.747], [0.645, 1.721, 4.72], [10.838, 8.124, 4.957], [7.782, 4.392, 4.83], [9.538, 7.032, 1.991], [2.802, 9.249, 0.37], [0.161, 10.186, 9.242], [8.19, 8.98, 5.314], [6.307, 1.614, 9.312], [8.994, 3.938, 2.09], [4.083, 7.765, 3.346], [10.985, 4.163, 4.158], [8.723, 11.135, 9.868], [1.553, 3.147, 0.796], [4.696, 2.776, 2.416], [6.131, 1.994, 5.13], [11.025, 4.157, 9.556], [8.69, 1.319, 3.44], [6.753, 4.344, 7.907], [4.156, 1.615, 7.303], [1.004, 7.917, 2.623], [2.759, 0.71, 1.921]], "Zn": [[1.883, 0.268, 5.019], [2.395, 6.772, 3.358], [10.708, 0.679, 9.933], [5.686, 6.139, 0.748], [0.827, 7.344, 6.354], [7.666, 0.49, 8.459]]}}, "run_times": ["melt and quench on the learned potential PET-MAD-S 1.6 (with VASP's single points, to correct its pressure), 6 runs (100 to 102 atoms): 4,861 to 9,520 s each on 4 vCPUs (AMD EPYC, Intel Xeon).", "r²SCAN+rVV10 relaxation in VASP, 6 runs (100 to 102 atoms): 621 to 2,802 s each on 16 vCPUs (AMD EPYC, Intel Xeon).", "r²SCAN response to a field in VASP, 4 runs (100 to 102 atoms): 1,791 to 4,669 s each on 16 vCPUs (AMD EPYC, Intel Xeon).", "r²SCAN+rVV10 force constants in VASP, 4 runs (100 to 102 atoms): 1,702 to 2,348 s each on 16 vCPUs (AMD EPYC, Intel Xeon).", "r²SCAN+rVV10 elastic constants in VASP, 5 runs (100 to 102 atoms): 2,816 to 4,461 s each on 16 vCPUs (AMD EPYC, Intel Xeon).", "HSE06 levels in VASP, 4 runs (100 to 102 atoms): 283 to 1,061 s each on 16 vCPUs (AMD EPYC, Intel Xeon).", "r²SCAN optical spectrum in VASP, 4 runs (100 to 102 atoms): 846 to 1,370 s each on 16 vCPUs (AMD EPYC, Intel Xeon).", "r²SCAN+rVV10 elastic constants in VASP, with no result: 3,131 s on 16 vCPUs (AMD EPYC)."]}